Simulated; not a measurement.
{"step": "Si2Cl6* → SiCl2SiCl3* + Cl*", "face": "tetragonal MoSi₂(112)", "about": "Part of a network of reactions for the thermal atomic layer deposition of MoSi2 on itself. The slab was cut from the crystal at rev-vdW-DF2's lattice (a = 3.215, c = 7.867 Å), and is 8.3 Å thick, with its lowest 57% of atoms held and Si outermost. In rev-vdW-DF2 it had the lowest surface energy of 19 endings of 9 low-index faces that aren't polar, each in its smallest cell, at chemical potentials midway between those of the film's equilibria with its two neighbouring solids. In rev-vdW-DF2's tests of this slab with Cl, CO and an adatom, a finer k-mesh than the energies' moved an energy of adsorption by up to 0.02 eV (1.8%), a wider cell (where the site was the same) by 0.03 eV (2.3%), and more held layers by 0.09 eV (7.4%), where the percentages are of those energies' mean size. Its outer atoms shift off their symmetric places, in patterns that lie within 0.02 eV a cell of one another. The film is taken to be this form of the crystal, though it may grow in another, or be amorphous.", "method": "Plane-wave PAW DFT in our DFT code. rev-vdW-DF2 made the structures and vibrations, from starts that learned potentials proposed, and r²SCAN+rVV10, optB88-vdW and RPBE are single points on those structures. optB88-vdW is close kin to rev-vdW-DF2, so their agreement shows little, and RPBE has no dispersion, so it binds large fragments too weakly. A star marks what is adsorbed. Each fragment is alone in its cell on a clean face, where a film that grows is crowded and rough. Energies are electronic, with no zero-point energy unless they say so. The slab is Mo24Si60, with its lowest 48 atoms held, in a cell of 1.24 nm² by 27.5 Å, with a dipole correction. Its k-mesh is 2×2 shifted for structures and 3×3 for energies, which are extrapolated from a Gaussian smearing of 0.2 eV. Each energy had a search for lower electronic states. rev-vdW-DF2's also tested for a magnet, and the other methods have spin only where it found one. Wavenumbers are with the slab held still, so by the reduced mass the stretch of a bond to one of its atoms is too low, by up to about half where that atom is much the lighter. Reactants and products are each at their lowest found, and apart, from runs that aren't among those timed here. For a metal complex that any cycle doses, a whole silane, H2, O2, O3 and N2O, that is only among the forms in which it lands from the gas. Free molecules and solids were relaxed in rev-vdW-DF2 too, in cells and meshes of their own, and each method has one cutoff for them and the slab. Atoms count as bonded within 1.22 times the sum of their covalent radii plus 0.1 Å, and hollows of different stacking aren't told apart.", "search": "The learned potential PET-MAD began 18 scans and 40 guesses with the bonds half made, and refined the lowest, which it also tried at 24 other places. Another learned potential climbed from 32 copies of the lowest tops. DFT tried 3 of the lowest paths, and a lower one may exist. Moves between sites and conformers are taken to be faster than the step. One calculator jumped between all these structures, which is the likely cause of any warning on its trajectory's energy.", "known_errors": ["Against 15 barriers of small molecules on Ru, Rh, Ir and NiAl, derived from measurements (three are those of functionals that match molecular beams, one of them RPBE), the mean absolute error was 0.41 eV (46% of the mean size) in rev-vdW-DF2, 0.50 (55%) in r²SCAN+rVV10, 0.35 (39%) in optB88-vdW and 0.16 (18%) in RPBE. On average rev-vdW-DF2 put the 7 from the gas 0.56 eV (77%) too low, the 5 splittings on the surface 0.29 eV (31%) too low and the 3 recombinations 0.28 eV (22%) too high. In rev-vdW-DF2, 29 differences between them of over 0.2 eV (0.87 on average) were 58% off, and 86% had the right sign. So rev-vdW-DF2 missed our pass mark (0.2 eV and 25%, with differences under 50% off and 85% right in sign). RPBE met it. Trends between faces are barely tested. No measured case had a halogen, a precursor or a large ligand, or was on Mo or a silicide.", "A random 162 steps were searched again on PET-MAD alone, about three times as hard and from another seed. In rev-vdW-DF2 its top was over 0.1 eV lower (about 14% of a typical barrier) in 24, and that much higher in 11. Only 10 of the lower ones were converged saddles that lead to the products, and those were at most 0.5 eV lower.", "As a test of the program alone, VASP made r²SCAN+rVV10 single points on the same structures for 1099 steps of smaller fragments without spin. Its barriers differed from our DFT code's by a mean 0.004 eV (0.6% of their mean size), and by at most 0.03."], "outcome": "The top is a saddle that was converged on DFT's forces, with a negative curvature along its mode. DFT relaxations from its two sides gave the structures before and after it. Those could stop at 0.05 eV/Å, so either may be a shelf and no true minimum. The saddle's mode hardly changes the reacting Cl–Si distance, so it's mainly another motion, such as a turn, a slide or an approach to the slab.", "top_above_the_reactants_eV": {"rev-vdW-DF2": 0.31, "r²SCAN+rVV10": 0.45, "optB88-vdW": 0.3, "RPBE": 0.79, "range": "0.49 eV, 106% of their mean size (0.15 eV without RPBE)"}, "top_above_the_free_molecule_eV": {"rev-vdW-DF2": -0.27, "r²SCAN+rVV10": -0.15, "optB88-vdW": -0.43, "RPBE": 1.16, "range": "1.59 eV, 316% of their mean size (0.28 eV without RPBE)", "signs": "differ, but only by RPBE's"}, "reaction_energy_eV": {"rev-vdW-DF2": -1.52, "r²SCAN+rVV10": -1.62, "optB88-vdW": -1.53, "RPBE": -1.38, "range": "0.24 eV, 16% of their mean size (0.10 eV without RPBE)", "signs": "agree"}, "rates": {"about": "By transition-state theory, at kT/h over the highest in free energy of the top and the two sides, with no tunnelling, diffusion or count of equivalent paths. Where two fragments meet, a constant is per site, and is to be multiplied by both coverages. The adsorbate's atoms vibrate harmonically on a rigid slab, with imaginary modes and those under 50 cm⁻¹ raised to that, which understates the entropy of what is loosely bound.", "°C": [200, 300, 400], "forward": {"rev-vdW-DF2_zero_point_change_to_the_top_eV": -0.03, "rev-vdW-DF2_prefactor_over_the_top_at_300_°C_per_s": "8.7e+11", "log10_rate_constant_per_s": {"rev-vdW-DF2": [8.9, 9.5, 9.9], "r²SCAN+rVV10": [7.4, 8.2, 8.8], "optB88-vdW": [8.9, 9.5, 9.9], "RPBE": [3.8, 5.2, 6.3], "range": [5.1, 4.3, 3.6], "range_without_RPBE": [1.5, 1.3, 1.1]}}, "backward": {"rev-vdW-DF2_zero_point_change_to_the_top_eV": -0.01, "rev-vdW-DF2_prefactor_over_the_top_at_300_°C_per_s": "7.6e+11", "log10_rate_constant_per_s": {"rev-vdW-DF2": [-7.5, -4.1, -1.7], "r²SCAN+rVV10": [-10.1, -6.2, -3.5], "optB88-vdW": [-7.5, -4.1, -1.8], "RPBE": [-11.1, -7.1, -4.3], "range": [3.6, 3.0, 2.6], "range_without_RPBE": [2.6, 2.1, 1.8]}}, "from_the_gas": {"about": "Of an ideal gas that is trapped at every collision, and then either leaves or takes this step, on 15 sites a nm².", "collisions_per_site_and_s_at_10_Pa": [4900.0, 4500.0, 4100.0], "log10_chance_per_collision": {"rev-vdW-DF2": [-2.5, -2.8, -3.0], "r²SCAN+rVV10": [-3.9, -3.9, -4.0], "optB88-vdW": [-0.9, -1.5, -1.9], "RPBE": [-17.8, -15.5, -13.8], "range": [16.9, 14.0, 11.9], "range_without_RPBE": [3.0, 2.4, 2.1]}}}, "in_rev-vdW-DF2": {"apart": {"Si2Cl6*": "no bond to the slab", "Cl*": "Cl to 1 Si", "SiCl2SiCl3*": "Si to 1 Si"}, "along_the_path": {"before": {"eV_against_the_top_on_the_structures_mesh": -0.29, "parting_Cl1–Si2_Å": 2.05, "bonded": "no bond to the slab"}, "top": {"eV_against_the_top_on_the_structures_mesh": 0.0, "parting_Cl1–Si2_Å": 2.18, "bonded": "Si to 1 Si"}, "after": {"eV_against_the_top_on_the_structures_mesh": -1.74, "parting_Cl1–Si2_Å": 4.69, "bonded": "Cl to 1 Si; Si to 1 Si"}}, "at_the_top": {"bonds_to_the_slab_Å": {"Si2–Si(s)": [2.59]}, "own_bonds_Å": {"Cl1–Si2": 2.18, "Si2–Cl3": 2.18, "Si2–Cl4": 2.12, "Si2–Si5": 2.37, "Si5–Cl6": 2.08, "Si5–Cl7": 2.05, "Si5–Cl8": 2.08}, "bader_charge_e": -0.5, "bader_charges_e": {"Cl1": -0.72, "Si2": 1.85, "Cl3": -0.72, "Cl4": -0.71, "Si5": 1.97, "Cl6": -0.74, "Cl7": -0.71, "Cl8": -0.74}, "work_function_eV": {"clean": 4.58, "with_it": 5.72}, "largest_move_of_a_slab_atom_Å": 0.23, "wavenumbers_cm-1": "38i 15 22 32 48 58 72 85 91 109 126 129 176 179 181 224 229 276 365 425 438 513 521 569", "structure_Å": "Cl1 0.00 0.00 2.37; Si2 1.05 -1.87 2.76; Cl3 2.98 -2.81 2.37; Cl4 1.70 -1.17 4.66; Si5 -0.51 -3.51 3.45; Cl6 -2.40 -3.03 2.72; Cl7 -0.71 -3.77 5.47; Cl8 0.02 -5.36 2.66; Si(s) 0.74 -2.25 0.22"}}, "notes": ["Si2Cl6* is taken as it lands from the gas, with no full bond from its Si to the slab. A form with one may be much lower, and may be the one in which it lands on another face.", "In RPBE the reactant lies above the free molecule at this structure, so that method's rates here mean little."], "run_times": ["a search for a fragment's poses with the learned potential PET-MAD (92 atoms): 610 s on 16 vCPUs (AMD EPYC).", "a search for a step's saddles with the learned potential PET-MAD (92 atoms): 1,423 s on 16 vCPUs (AMD EPYC).", "rev-vdW-DF2 search for a saddle and its ends in our DFT code, with the learned potential PET-MAD choosing the steps (92 atoms): 1,131 s on 16 vCPUs (AMD EPYC).", "rev-vdW-DF2 relaxation of a slab in our DFT code (84 atoms): 23 s on 16 vCPUs (AMD EPYC).", "rev-vdW-DF2 single point on a slab in our DFT code, with a search for lower electronic states, 3 runs (84 to 92 atoms): 18 to 297 s each on 16 vCPUs (AMD EPYC).", "r²SCAN+rVV10 single point on a slab in our DFT code, with a search for lower electronic states, 2 runs (84 to 92 atoms): 123 to 240 s each on 16 vCPUs (AMD EPYC).", "optB88-vdW single point on a slab in our DFT code, with a search for lower electronic states, 2 runs (84 to 92 atoms): 34 to 57 s each on 16 vCPUs (AMD EPYC).", "RPBE single point on a slab in our DFT code, with a search for lower electronic states, 2 runs (84 to 92 atoms): 23 to 41 s each on 16 vCPUs (AMD EPYC).", "searches for saddles and their ends with a learned potential, and not DFT (92 atoms): 22 s on one shared H100.", "rev-vdW-DF2 force constants of an adsorbate by finite differences in our DFT code, 2 runs (92 atoms): 379 to 430 s each on 16 vCPUs (AMD EPYC)."]}